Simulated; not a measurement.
{"formula": "CuSiO3", "space_group": "Pmma", "property": "a calculation that gave no result", "of": {"calculation": "the electrons' response", "settings": {"functional": "hse06"}}, "method": {"name": "the electrons' response in HSE06, for the crystal as relaxed in r²SCAN+rVV10", "program": "dft"}, "notes": ["The remaining notes are on the crystal's structure and ground state.", "A non-collinear magnetic order, of which none was calculated, may be lower.", "Without a U, the gap in r²SCAN+rVV10 of a compound with moments on an open d shell can be several times too narrow.", "r²SCAN+rVV10 can choose the wrong magnetic order, or give one to a crystal that really has none."], "structure": {"cell": {"a": 8.579, "b": 2.833, "c": 4.612}, "sites": [["Cu", "2a", 0, 0, 0], ["Si", "2f", 0.25, 0.5, 0.4125], ["O", "2e", 0.25, 0, 0.6014], ["O", "4j", 0.0938, 0.5, 0.2165]], "relaxed_in": "r²SCAN+rVV10", "starting_structure": "a calculated one from the Materials Project"}, "ground_state": {"method": "r²SCAN+rVV10", "program": "dft", "energy_above_hull_meV_per_atom": 56, "magnetic_order": "antiferromagnetic"}, "notes_on_the_results": {"notes": ["It was stopped before it finished.", "The remaining notes are on the crystal's structure and ground state.", "An estimate puts this formula's other structure higher. It rests on a stored DFT result in the DFT code's r²SCAN, shifted by a fit to the scale of the DFT code's r²SCAN+rVV10. Only the shift depends on a structure that a learned potential relaxed."]}, "run_times": {"this_calculation": ["HSE06 single point (40 atoms, 16 k-points, spin-polarised): 6.3 min on 16 vCPUs (Intel Xeon).", "HSE06 DFPT permittivity and Born charges with their ground state, unfinished (40 atoms, 16 k-points, spin-polarised): 7.3 h on 16 vCPUs (Intel Xeon).", "Together these used 118 vCPU-hours."]}}